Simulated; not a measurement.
{"formula": "Cu2CdGeSe2S2", "space_group": "Fmm2", "property": "Seebeck coefficient against doping and temperature", "of": {"carriers": "holes"}, "method": {"name": "Boltzmann equation at a constant relaxation time, on HSE06's bands with spin–orbit coupling", "program": "The DFT code and BoltzTraP2 26.3.1", "known_error": "In our tests on 16 doped crystals with gaps under 1 eV in r²SCAN, it missed 66 measured coefficients by 20 μV/K in the median, and nine in ten by under 70. Our tests had bands that were fitted to HSE06's levels at fewer k-points."}, "notes": ["Each mass is that of one parabolic band with as many holes and the same conductivity or Seebeck coefficient.", "The values without an axis are for grains of all orientations side by side.", "While one sign of carrier conducts, the coefficient depends on how the relaxation time changes with energy, and not on its length. The second set of values has scattering in proportion to the density of states, which in doped crystals missed measurements by more, nearly always falling short, and sometimes had the wrong sign.", "Doping only moves the Fermi level in the static crystal's bands, which is crude at 10²¹ per cm³. Phonon drag and polarons are left out, and whether the crystal can be so doped or so heated isn't calculated.", "The remaining notes are on the crystal's structure and ground state.", "r²SCAN puts Cu's and Ag's filled d levels too high, so such a compound's gap is typically 0.6 to 1.1 eV too narrow, and can close."], "caution": "Some of these results are doubtful; see the notes after them.", "structure": {"cell": {"a": 7.944, "b": 7.976, "c": 10.792}, "sites": [["Cu", "8b", 0.25, 0.25, 0], ["Cd", "4a", 0, 0, 0.228], ["Ge", "4a", 0, 0, 0.7329], ["Se", "8c", 0, 0.2324, 0.8714], ["S", "8d", 0.2248, 0, 0.6024]], "relaxed_in": "r²SCAN", "starting_structure": "a calculated one from the Open Quantum Materials Database"}, "values": {"net_doping_per_cm3": [1e+18, 1e+19, 1e+20, 1e+21], "seebeck_coefficient_microvolt_per_K": {"300 K": [501, 310, 159, 65], "600 K": [648, 451, 266, 122], "900 K": [722, 528, 335, 165]}, "seebeck_coefficient_with_scattering_by_density_of_states_microvolt_per_K": {"300 K": [395, 206, 74, 29], "600 K": [529, 334, 160, 54], "900 K": [514, 412, 226, 83]}, "seebeck_coefficient_by_axis_microvolt_per_K": {"a": {"300 K": [488, 298, 147, 63], "600 K": [635, 438, 256, 124], "900 K": [717, 522, 330, 167]}, "b": {"300 K": [531, 341, 188, 72], "600 K": [682, 485, 295, 131], "900 K": [746, 553, 358, 178]}, "c": {"300 K": [507, 317, 162, 61], "600 K": [646, 449, 262, 112], "900 K": [712, 518, 324, 152]}}, "conductivity_over_relaxation_time_1e18_per_ohm_m_s": {"300 K": [0.037, 0.36, 3.3, 31], "600 K": [0.033, 0.32, 3.2, 29], "900 K": [0.03, 0.3, 3.0, 27]}, "conductivity_over_relaxation_time_by_axis_1e18_per_ohm_m_s": {"a": {"300 K": [0.06, 0.58, 5.0, 39], "600 K": [0.047, 0.47, 4.4, 38], "900 K": [0.041, 0.41, 4.0, 36]}, "b": {"300 K": [0.016, 0.16, 1.8, 23], "600 K": [0.019, 0.19, 2.0, 22], "900 K": [0.02, 0.2, 2.1, 21]}, "c": {"300 K": [0.035, 0.34, 3.3, 29], "600 K": [0.032, 0.31, 3.1, 27], "900 K": [0.028, 0.28, 2.8, 25]}}, "undoped_seebeck_coefficient_microvolt_per_K": {"600 K": -668, "900 K": -433}, "undoped_seebeck_coefficient_with_scattering_by_density_of_states_microvolt_per_K": {"600 K": -996, "900 K": -657}, "undoped_seebeck_coefficient_by_axis_microvolt_per_K": {"a": {"600 K": -515, "900 K": -337}, "b": {"600 K": -804, "900 K": -507}, "c": {"600 K": -703, "900 K": -463}}, "undoped_conductivity_over_relaxation_time_1e18_per_ohm_m_s": {"600 K": 3.9e-05, "900 K": 0.0036}, "undoped_conductivity_over_relaxation_time_by_axis_1e18_per_ohm_m_s": {"a": {"600 K": 4e-05, "900 K": 0.0038}, "b": {"600 K": 3.5e-05, "900 K": 0.0033}, "c": {"600 K": 4.1e-05, "900 K": 0.0038}}, "undoped_carriers_of_each_sign_per_cm3": {"600 K": 200000000000000.0, "900 K": 2.1e+16}, "fermi_level_below_the_valence_band_top_eV": {"300 K": [-0.08, -0.01, 0.07, 0.23], "600 K": [-0.23, -0.11, 0.02, 0.21], "900 K": [-0.42, -0.24, -0.05, 0.18]}, "conductivity_mass_in_electron_masses": {"300 K": [0.76, 0.78, 0.85, 0.92], "600 K": [0.87, 0.87, 0.89, 0.96], "900 K": [0.94, 0.94, 0.95, 1.0]}, "seebeck_mass_in_electron_masses": {"300 K": [1.1, 1.1, 1.4, 2.2], "600 K": [1.7, 1.7, 1.8, 2.3], "900 K": [2.0, 2.0, 2.1, 2.4]}, "highest_power_factor_over_relaxation_time_1e10_W_per_m_K2_s": {"300 K": 13, "600 K": 44, "900 K": 75}, "doping_at_that_power_factor_per_cm3": {"300 K": 8e+20, "600 K": 1e+21, "900 K": 1e+21}, "seebeck_coefficient_at_that_power_factor_microvolt_per_K": {"300 K": 73, "600 K": 122, "900 K": 165}, "with_a_coefficient_of_at_least_100_microvolt_per_K": {"highest_power_factor_over_relaxation_time_1e10_W_per_m_K2_s": {"300 K": 12}, "doping_at_that_power_factor_per_cm3": {"300 K": 4e+20}, "seebeck_coefficient_at_that_power_factor_microvolt_per_K": {"300 K": 101}}, "gap_of_these_bands_eV": 1.19}, "ground_state": {"method": "r²SCAN", "program": "dft", "energy_above_hull_meV_per_atom": 16, "magnetic_order": "none"}, "notes_on_the_results": {"notes": ["HSE06's levels were calculated at every k-point. A rough fit to them, from r²SCAN's bands, served only to choose the first of those k-points.", "The bands have a gap of 1.19 eV, against a gap of 0.47 eV in r²SCAN with spin–orbit coupling.", "Within 0.3 eV of their top, the valence bands have maxima at Γ (one valley) and at Γ (one valley, 0.15 eV lower).", "The sums count the calculated bands' states within 1.2 eV of the band edges, with BoltzTraP2's limit on the Fermi function's argument (fd._FD_XMAX) set to 60. For the second set, our script finds the mean squared velocity at each energy in bins of 0.005 meV, on up to eight randomly shifted k-meshes.", "BoltzTraP2 interpolated the bands from 339 k-points that symmetry leaves distinct, and misses further points near the edges by about 2 meV. As a check, the sums were repeated with those further points in the interpolation, with other random shifts. That changes the given tables of Seebeck coefficients and conductivities by 1% or less, with a coefficient's size taken as at least 86 μV/K and at most 500.", "At 900 K and light doping, the undoped crystal's own electrons and holes shrink the second set's values. Those values then hang on the gap.", "The undoped values hang on the gap, and the coefficient above all on the assumption that electrons and holes have the same relaxation time. At 600 and 900 K they hold only for a perfect crystal, since a real one's defects can outnumber so few carriers. At 300 K so few carriers cross the gap that they aren't given.", "The highest power factor is sought among the dopings of 10¹⁷ to 10²¹ per cm³ that give the coefficient the carriers' own sign, and leave the Fermi level within 0.5 eV of the gap. At 600 and 900 K it is still rising at one of those limits. At 300 K its coefficient is under 100 μV/K in size, so the carriers' own conduction of heat would leave a poor thermoelectric."]}, "run_times": {"this_property": ["r²SCAN+SOC single point with band energies, 9 runs (8 atoms, 5×5×5 k-mesh): from 12 s (bands at 6 k-points) to 30 s (bands at 83 k-points) on 16 vCPUs (AMD EPYC), summing to 3.3 min.", "Gaussian-process model of a hybrid's correction to the bands, 4 runs: 2 s each on 4 vCPUs (AMD EPYC), summing to 8 s.", "HSE06+SOC single point with band energies, 3 runs (8 atoms, 3×3×3 k-mesh, light settings): from 1.7 min (bands at 12 k-points) to 2.1 min (bands at 18 k-points) on 16 vCPUs (AMD EPYC), summing to 5.5 min.", "HSE06+SOC single point with band energies, 6 runs (8 atoms, 3×3×3 k-mesh, light settings): from 1.9 min (bands at 5 k-points) to 29 min (bands at 109 k-points) on 16 vCPUs (Intel Xeon), summing to 79 min.", "BoltzTraP2, band interpolation and Boltzmann transport, 2 runs (8 atoms, 10 bands): 33 s (339 irreducible k-points) and 33 s (371 irreducible k-points) on 4 vCPUs (AMD EPYC).", "BoltzTraP2, band interpolation and search for valleys (8 atoms, 10 bands, 339 irreducible k-points): 19 s on 4 vCPUs (AMD EPYC).", "Together these used 23 vCPU-hours."]}}